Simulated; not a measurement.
{"formula": "Y3PtGa3Ge2", "space_group": "P-62m", "property": "optical response and colour of a metal", "method": {"name": "r²SCAN", "program": "dft", "known_error": "In our tests on 21 metals, its reflectance near 633 nm missed the measured one by 4 percentage points in the median, but by 19 to 28 in copper, TiN and AuAl₂, and in an earlier test by 38 in VN."}, "notes": ["The spectrum is that of independent particles, without local fields or spin–orbit coupling. The free electrons' damping isn't calculated, but taken as 0.1 eV. The transitions between bands are smeared by 0.1 eV, and their lifetimes, which would smooth peaks and dips, are left out.", "A reflectance is a flat surface's at normal incidence, and the colour is that of its mirror reflection in daylight. They and ε are means over polarisations. The film is free-standing and has that mean ε, and the sunlight is AM1.5G. The sphere is far smaller than the wavelength, and a value for a range is a mean over photon energy.", "The lowest plasmon is taken as the first energy at which ε₁ rises through zero with an ε₂ under 2, or under 5 if that zero is sharp. The strongest peak of energy loss can lie far higher. Over 8 eV ε₁ often grazes zero, so the plasmon can be many eV wide, and another zero could have counted. Its energy hasn't been tested against measurement."], "structure": {"cell": {"a": 7.002, "c": 4.206}, "sites": [["Y", "3f", 0.4122, 0, 0], ["Pt", "1a", 0, 0, 0], ["Ga", "3g", 0.7658, 0, 0.5], ["Ge", "2d", "1/3", "2/3", 0.5]], "relaxed_in": "r²SCAN", "starting_structure": "a calculated one from the Alexandria database"}, "values": {"unscreened_plasma_energy_of_free_electrons_eV": 3.47, "least_unscreened_plasma_energy_over_polarisations_eV": 3.35, "polarisation_of_plasmon_and_onset": "none, as they are those of the mean ε", "lowest_plasmon_eV": 14.97, "interband_onset_eV": null, "reflectance_percent": {"450 nm": 58, "550 nm": 50, "633 nm": 52, "650 nm": 52}, "permittivity_at_633_nm": {"ε1": 8.8, "ε2": 23}, "interband_ε2": {"0.5 eV": 26, "0.75 eV": 21, "1 eV": 12, "1.25 eV": 17, "1.5 eV": 21, "2 eV": 23, "3 eV": 17, "5 eV": 9.0}, "colour_CIELAB": {"L*": 77, "a*": 2, "b*": -5, "C*": 5}, "sunlight_absorbed_by_an_opaque_piece_percent": 48, "daylight_through_a_10_nm_film_percent": 19, "width_of_hyperbolic_range_eV": 0.0, "absorption_of_a_small_sphere_in_water_um2_per_um3": {"400 to 700 nm": 10, "700 to 1350 nm": 4.4}, "mean_interband_ε2_from_800_to_2500_nm": 19}, "ground_state": {"method": "r²SCAN", "program": "dft", "energy_above_hull_meV_per_atom": 12, "magnetic_order": "none"}, "notes_on_the_results": {"notes": ["The free electrons' plasma energy is 3.47 eV (3.5 across c and 3.4 along c). The mean ε₁ first rises through zero at 0.89 eV, but with an ε₂ of 15 that is too damped to count as a plasmon. The lowest zero that is sharp, or has little loss, is the plasmon at 14.97 eV.", "Up to 8 eV, the mean ε₂ of the transitions between bands has a local peak of 27 at 2.6 eV. It is already over 1 at 0.3 eV, the lowest energy that is looked at, so no onset is given. A clear window, in which it stays under 1 just above the plasmon, is looked for only where the plasmon lies under 5 eV.", "The absorption of a small sphere of it in water has no strong, clear peak between 0.5 and 5 eV, but rises to 55 μm² per μm³ by 5 eV. The sphere's plasmon needs ε₁ near −3.5 and a small ε₂.", "From 2.70 eV to 3.84 eV, ε₁ is negative for one polarisation and positive for another, and that is the widest of several such stretches. But to count as hyperbolic it has to be larger in size than ε₂ in both, and no such range is 0.05 eV wide. Within that stretch it comes nearest at 3.21 eV, where ε is −5.4 + 19i across c and 4.4 + 15i along c."]}, "run_times": {"this_property": ["r²SCAN single point with independent-particle optics (9 atoms, 360 k-points, 133 bands, k·p interpolation between the k-points): 78 s on 4 vCPUs (AMD EPYC)."]}}